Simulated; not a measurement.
{"formula": "MgZnSe2", "space_group": "R3m", "property": "point defect", "of": {"defect": "Se vacancy", "site": ["Se", "3a", 0, 0, 0.1279]}, "method": {"name": "HSE06 supercell at one k-point, with the atoms held where r²SCAN+rVV10 left them after a search in PBEsol, and corrected for its size", "program": "VASP 6.6.1, with our DFT code for the band gap and the permittivities, and pydefect 0.10.1 for the correction", "known_error": "Seven anion vacancies' levels were 0.5 eV from measured ones on average."}, "notes": ["Charges from +2 to −2 were calculated, in a supercell of 48 atoms whose images lie 10.8 Å apart. There, at one mean-value k-point, away from Γ, VASP relaxed 15 defect structures with PBEsol, and then, with r²SCAN+rVV10, the best at each charge that the defect held. A relaxation stops, often at its first step in the second functional, once it is predicted to gain under 4 meV more in the first or 8 meV in the second, and that gain is counted. One that runs out of steps may have up to 50 meV left. The size correction (after Kumagai and Oba) uses a static permittivity of 7.7 to 8.2 by axis. Of two sites it is on the one that is lowest at a charge of +2, by 0.41 eV in PBEsol. Its other charges were started only there, and on another site its levels may differ.", "VASP then ran HSE06 on six of the defect's structures and on the perfect cell, with the atoms held. Those are the states that were stable in r²SCAN or might become so, and the hybrid hasn't tested any other charge. The valence-band top is the perfect cell's highest level, moved by r²SCAN's step from its k-point to the true top, and the gap of 2.8 eV is HSE06's by our DFT code.", "The remaining notes are on the crystal's structure and ground state.", "The gap in r²SCAN+rVV10 is typically 20 to 30% too narrow, by our tests."], "caution": "Some of these results are doubtful; see the notes after them.", "values": {"host_band_gap_eV": 2.77, "stable_charges": [2, 0], "transition_levels": [{"charges": "+2/0", "above_valence_band_eV": 1.83, "below_conduction_band_eV": 0.93}]}, "structure": {"cell": {"a": 4.084, "c": 20.106}, "sites": [["Mg", "3a", 0, 0, 0], ["Zn", "3a", 0, 0, 0.5001], ["Se", "3a", 0, 0, 0.1279], ["Se", "3a", 0, 0, 0.6216]], "relaxed_in": "r²SCAN+rVV10", "starting_structure": "a calculated one from the Alexandria database"}, "ground_state": {"method": "r²SCAN+rVV10", "program": "our DFT code", "energy_above_hull_meV_per_atom": 32, "magnetic_order": "none"}, "notes_on_the_results": {"notes": ["As the Fermi level rises through the gap, the defect's charge goes from +2 to 0. (+2/0) lies 1.83 eV above the valence-band top and 0.93 eV below the conduction-band bottom. It takes more than one electron at once (negative U), and there the charge +1 lies 0.31 eV higher. No negative state was found to be stable in the gap (though the crossing (0/−1) lies only 0.04 eV inside the conduction band).", "Counting from the valence-band top, the study from r²SCAN+rVV10's energies, in the same gap, has (+2/0) at 1.72 eV; (0/−2) at 2.64 eV.", "At a charge of +2, its 3 nearest Zn (at first 2.48 Å away) move about 0.65 Å outwards, and its nearest Mg (at first 2.57 Å away) moves about 0.65 Å outwards. At a charge of 0, its 3 nearest Zn (at first 2.48 Å away) move by up to 0.6 Å outwards and 0.7 Å inwards, and its nearest Mg (at first 2.57 Å away) moves about 0.35 Å inwards.", "HSE06 often makes so wide a gap too narrow, by a few tenths of an eV or, in the widest, by over 2 eV, so levels may lie further from one edge or both than is given, and one just inside the true gap may be missed.", "The remaining notes are on the crystal's structure and ground state.", "Another structure of this formula, one from Alexandria in space group Pna2_1, lies 8 meV per atom below the crystal."]}, "run_times": {"this_property": ["Our DFT code, r²SCAN single point, 2 runs (4 atoms): 5 s (108 k-points) and 8 s (500 k-points) on 4 vCPUs (AMD EPYC).", "Our DFT code, r²SCAN single point with band energies, 2 runs (4 atoms, 108 k-points): 4 s (bands at 3 k-points) and 6 s (bands at 68 k-points) on 4 vCPUs (AMD EPYC).", "Our DFT code, HSE06 single point (4 atoms, 108 k-points): 12 s on 16 vCPUs (AMD EPYC).", "Our DFT code, r²SCAN single point with band energies (4 atoms, 196 k-points, bands at 4 k-points): 4 s on 4 vCPUs (AMD EPYC).", "Our DFT code, r²SCAN DFPT Γ-point phonons, permittivity and Born charges with their ground state (4 atoms, 196 k-points, further k-points of its own for the field's response): 30 s on 4 vCPUs (AMD EPYC).", "pydefect, finite-size charge corrections, 23 runs: 2 to 4 s each on 4 vCPUs (AMD EPYC), summing to 64 s.", "Its runs, timed or not, include those on the perfect crystal, and the semilocal search for the defect's structures."]}}